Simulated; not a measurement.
{"series": "Capture at the levels of N_C–S_C in diamond", "what_changes": "the charge", "about": "These values are gathered from the members' own records, and the series may have further members that aren't given here. A pair of members is compared in the methods that have both. The methods disagree on it if two put it in opposite orders, each by more than any stated margin, and it's otherwise too close to tell if one is within that margin. Signs are counted likewise. A percentage is null where the mean size is within the margin. Agreement between methods doesn't show that they're right.", "quantities": [{"quantity": "the level above the valence band, in eV", "methods_and_checks": ["DFT, in supercells of 120 to 224 sites, with the screened hybrid HSE06, r²SCAN with 1/ε∞ of exact exchange (DD-r²SCAN), the middle-range hybrid HISS and plain r²SCAN. Each has its own band edges and its own curves, along the line between the two charges' minima. A small v is a vacancy. HSE06's levels passed their lab check, missing 55 measured ones, mostly in Si, Ge and GaN, by 0.13 eV on average (10% of the gap), while HISS's and r²SCAN's failed it. HSE06's differences within a host missed by 0.14 eV, nearly their own mean size, its only three in oxides were about 0.4 eV too shallow, and no gate oxide or silicon nitride was checked."], "members": [{"member": "(+2/+1)", "HSE06": 0.6, "DD-r²SCAN": 0.81, "HISS": 0.88, "r²SCAN": 0.24}, {"member": "(+1/0)", "note": "0 is never the stable charge.", "HSE06": 4.32, "DD-r²SCAN": 4.43, "HISS": 4.85, "r²SCAN": 3.65}], "agreement": {"margin": 0.03, "all methods": {"on_each_member's_sign": {"agree": 2, "disagree": 0}, "on_each_pair's_order": {"agree": 1, "disagree": 0}}, "DD-r²SCAN against HSE06": {"on_each_member's_sign": {"agree": 2, "disagree": 0}, "on_each_pair's_order": {"agree": 1, "disagree": 0}, "mean_difference": 0.16, "mean_absolute_difference_as_percent_of_the_mean_size": 6.5, "mean_absolute_difference_in_changes_between_members_as_percent_of_their_mean_size": 2.7}, "HISS against HSE06": {"on_each_member's_sign": {"agree": 2, "disagree": 0}, "on_each_pair's_order": {"agree": 1, "disagree": 0}, "mean_difference": 0.405, "mean_absolute_difference_as_percent_of_the_mean_size": 16.5, "mean_absolute_difference_in_changes_between_members_as_percent_of_their_mean_size": 6.7}, "r²SCAN against HSE06": {"on_each_member's_sign": {"agree": 2, "disagree": 0}, "on_each_pair's_order": {"agree": 1, "disagree": 0}, "mean_difference": -0.515, "mean_absolute_difference_as_percent_of_the_mean_size": 20.9, "mean_absolute_difference_in_changes_between_members_as_percent_of_their_mean_size": 8.3}}}, {"quantity": "the mean of the two charges' relaxation energies, in eV", "methods_and_checks": ["DFT, in supercells of 120 to 224 sites, with the screened hybrid HSE06, r²SCAN with 1/ε∞ of exact exchange (DD-r²SCAN), the middle-range hybrid HISS and plain r²SCAN. Each has its own band edges and its own curves, along the line between the two charges' minima. A small v is a vacancy. These missed their lab check: 20 in HSE06, mostly in GaN, were too large by 0.17 eV on average (53% of their mean), as an offset and not a factor, though changes within a host were good to 28%."], "members": [{"member": "(+2/+1)", "HSE06": 0.48, "DD-r²SCAN": 0.49, "HISS": 0.52, "r²SCAN": 0.45}, {"member": "(+1/0)", "note": "0 is never the stable charge.", "HSE06": 0.41, "DD-r²SCAN": 0.45, "HISS": 0.57, "r²SCAN": 0.26}], "agreement": {"margin": 0.03, "all methods": {"on_each_member's_sign": {"agree": 2, "disagree": 0}, "on_each_pair's_order": {"agree": 0, "disagree": 1}}, "DD-r²SCAN against HSE06": {"on_each_member's_sign": {"agree": 2, "disagree": 0}, "on_each_pair's_order": {"agree": 1, "disagree": 0}, "mean_difference": 0.025, "mean_absolute_difference_as_percent_of_the_mean_size": 5.6, "mean_absolute_difference_in_changes_between_members_as_percent_of_their_mean_size": 42.9}, "HISS against HSE06": {"on_each_member's_sign": {"agree": 2, "disagree": 0}, "on_each_pair's_order": {"agree": 0, "disagree": 1}, "mean_difference": 0.1, "mean_absolute_difference_as_percent_of_the_mean_size": 22.5, "mean_absolute_difference_in_changes_between_members_as_percent_of_their_mean_size": 171.4}, "r²SCAN against HSE06": {"on_each_member's_sign": {"agree": 2, "disagree": 0}, "on_each_pair's_order": {"agree": 1, "disagree": 0}, "mean_difference": -0.09, "mean_absolute_difference_as_percent_of_the_mean_size": 20.2, "mean_absolute_difference_in_changes_between_members_as_percent_of_their_mean_size": 171.4}}}]}